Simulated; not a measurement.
{"formula": "PtCu4", "space_group": "I4/m", "property": "relaxed structure and formation energy", "method": {"name": "r²SCAN", "program": "dft", "known_error": "On alloys and other crystals with few anions or none in our tests, it missed measured formation enthalpies by 0.05 eV per atom and volumes by 1.5% on average. Its competing phases and elements may have used any of our builds. Put on one zero, their energies agreed within 0.13 meV per atom in nine of ten, but about one magnetic run in fifty ended in another state."}, "notes": ["A learned potential took the relaxation's first steps, and DFT finished it. No distortion of lower symmetry was looked for, except any that an order of spins or orbitals brings, so the crystal may be unstable against one.", "The values with spin–orbit coupling rest on a further run, with no atom moved. All the others leave it out.", "The hull is built from a list of measured and predicted phases of these elements, in the same method. Most of those were relaxed by a learned potential and then loosely by DFT, which in a few left the potential's cell as it was.", "In our tests the cohesive energies of 22 transition metals missed by 0.4 eV per atom on average, and a compound carries its elements' errors in proportion.", "The states at the Fermi level are averaged over about 0.1 eV.", "The formation energy is relative to fcc Pt and fcc Cu."], "structure": {"cell": {"a": 5.759, "c": 3.716}, "sites": [["Pt", "2a", 0, 0, 0], ["Cu", "8h", 0.1967, 0.4042, 0]], "relaxed_in": "r²SCAN", "before_relaxation": {"source": "a calculated one from the Alexandria database", "space_group": "I4/m", "cell": {"a": 5.812, "c": 3.787}, "sites": [["Pt", "2a", 0, 0, 0], ["Cu", "8h", 0.1975, 0.4044, 0]]}}, "values": {"formation_energy_eV_per_atom": -0.111, "energy_above_hull_meV_per_atom": 20, "cohesive_energy_eV_per_atom": 4.36, "band_gap_eV": 0.0, "states_at_fermi_level_per_eV_per_atom": 0.31, "unenhanced_sommerfeld_coefficient_mJ_per_K2_per_mol_of_atoms": 0.73, "density_g_per_cm3": 12.11, "volume_Å3_per_atom": 12.33, "magnetic_order": "none", "formation_energy_with_spin_orbit_eV_per_atom": -0.102, "band_gap_with_spin_orbit_eV": 0.0, "states_at_fermi_level_with_spin_orbit_per_eV_per_atom": 0.33, "dimensions_of_bonding": 3, "is_polar": false, "nearest_neighbours_Å": {"Cu–Cu": 2.52, "Pt–Cu": 2.59}, "neighbours": {"Pt": "12 Cu (4 at 2.59 and 8 at 2.61 Å) [cuboctahedron]", "Cu": "9 Cu at 2.52 to 2.64 Å and 3 Pt (1 at 2.59 and 2 at 2.61 Å) [cuboctahedron]"}, "shortest_distances_of_other_pairs_Å": {"Pt–Pt": 3.72}, "lowest_mixture_of_other_formulas": [{"formula": "PtCu3", "space_group": "P4/mmm", "share_of_atoms": 0.6, "formation_energy_eV_per_atom": -0.16, "structure_is_by_analogy": true}, {"formula": "PtCu7", "space_group": "Fm-3m", "share_of_atoms": 0.4, "formation_energy_eV_per_atom": -0.088, "structure_is_from": "Alexandria"}], "energy_above_that_mixture_meV_per_atom": 20}, "notes_on_the_results": {"notes": ["Another structure of this formula, one built by analogy in space group P4_2/m, lies 2 meV per atom below the crystal, which counts as a tie, and has nearly the same volume.", "No lower state came from starting with parallel or opposed spins."]}, "run_times": {"relaxation_and_ground_state": ["The learned potential PET-MAD, first guess at the structure, which DFT may not use (5 atoms): 14 s on 4 vCPUs (AMD EPYC).", "r²SCAN single point, 8 runs: from 7 s (5 atoms, 160 k-points, spin-polarised) to 12 s (10 atoms, 250 k-points, spin-polarised, light settings) on 4 vCPUs (AMD EPYC), summing to 71 s.", "r²SCAN single point, 2 runs (10 atoms, 324 k-points, spin-polarised, light settings): 11 to 14 s each on 16 vCPUs (AMD EPYC).", "r²SCAN relaxation (5 atoms, 640 k-points, 5 steps): 12 s on 4 vCPUs (AMD EPYC).", "r²SCAN single point with band energies (5 atoms, 768 k-points, bands at 414 k-points): 16 s on 4 vCPUs (AMD EPYC).", "r²SCAN single point with density of states (5 atoms, 375 k-points, 3,000-point k-mesh for the density of states): 16 s on 4 vCPUs (AMD EPYC).", "r²SCAN+SOC single point with density of states (5 atoms, 375 k-points, 3,000-point k-mesh for the density of states): 16 s on 16 vCPUs (AMD EPYC).", "Together these used 20 vCPU-minutes."]}}